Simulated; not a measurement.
{"formula": "YPS", "space_group": "Pnma", "property": "infrared spectrum", "method": {"name": "r²SCAN, from the harmonic vibrations at Γ and the Born charges", "program": "dft", "known_error": "In our tests of r²SCAN on 200 measured infrared and Raman lines of 41 crystals, half of the frequencies were within 1.6% and nine in ten within 7%, soft ones worst, but no intensity was compared with a measurement."}, "notes": ["By symmetry, the optical modes are 11Ag + 7B1g + 11B2g + 7B3g, seen in Raman spectra alone; 10B1u + 6B2u + 10B3u, seen in infrared spectra alone; and 7Au, seen in neither.", "Only a few kinds of bond are examined in naming a mode's motion, so it may also stretch others.", "The lines are at their harmonic, transverse frequencies. Stability away from Γ wasn't calculated. Intensities are areas, averaged over directions and for a mole of the formula as it's written. A relative one has the largest as 100, and is null where symmetry forbids the line. Brackets give the direction of the field that is absorbed. Only the main shares of the kinetic energy are given."], "caution": "Some of these results are doubtful; see the notes after them.", "structure": {"cell": {"a": 5.378, "b": 5.335, "c": 16.744}, "sites": [["Y", "4c", 0.0124, 0.25, 0.147], ["Y", "4c", 0.4855, 0.25, 0.8619], ["P", "8d", 0.2043, 0.5386, 0.9972], ["S", "4c", 0.0089, 0.25, 0.3162], ["S", "4c", 0.4867, 0.25, 0.6888]], "relaxed_in": "r²SCAN", "starting_structure": "a calculated one from the Materials Project"}, "values": {"infrared_active_lines": 26, "strongest_line_cm-1": 250, "its_intensity_km_per_mol": 356, "total_intensity_km_per_mol": 1176, "highest_polar_longitudinal_frequency_cm-1": 393, "lines": [{"frequency_cm-1": 54, "symmetry": "B1g", "relative_intensity": null, "raman_active": true, "kinetic_energy": "Y 73%, S 26%"}, {"frequency_cm-1": 55, "symmetry": "Ag", "relative_intensity": null, "raman_active": true, "kinetic_energy": "Y 73%, S 26%"}, {"frequency_cm-1": 68, "symmetry": "B1u (∥ c)", "relative_intensity": 0, "raman_active": false, "kinetic_energy": "Y 54%, P 38%"}, {"frequency_cm-1": 69, "symmetry": "Au", "relative_intensity": null, "raman_active": false, "kinetic_energy": "Y 50%, P 42%"}, {"frequency_cm-1": 94, "symmetry": "B2g", "relative_intensity": null, "raman_active": true, "kinetic_energy": "Y 88%"}, {"frequency_cm-1": 95, "symmetry": "B3g", "relative_intensity": null, "raman_active": true, "kinetic_energy": "Y 87%"}, {"frequency_cm-1": 108, "symmetry": "B2u (∥ b)", "relative_intensity": 13, "raman_active": false, "kinetic_energy": "P 85%"}, {"frequency_cm-1": 108, "symmetry": "B3u (∥ a)", "relative_intensity": 3, "raman_active": false, "kinetic_energy": "Y 64%, P 30%"}, {"frequency_cm-1": 111, "symmetry": "B2g", "relative_intensity": null, "raman_active": true, "kinetic_energy": "Y 87%"}, {"frequency_cm-1": 111, "symmetry": "Au", "relative_intensity": null, "raman_active": false, "kinetic_energy": "P 71%, Y 26%"}, {"frequency_cm-1": 113, "symmetry": "B3u (∥ a)", "relative_intensity": 0, "raman_active": false, "kinetic_energy": "Y 66%, P 30%"}, {"frequency_cm-1": 114, "symmetry": "B1u (∥ c)", "relative_intensity": 0, "raman_active": false, "kinetic_energy": "Y 80%, P 16%"}, {"frequency_cm-1": 115, "symmetry": "Ag", "relative_intensity": null, "raman_active": true, "kinetic_energy": "Y 94%"}, {"frequency_cm-1": 124, "symmetry": "B2g", "relative_intensity": null, "raman_active": true, "kinetic_energy": "Y 77%, S 21%"}, {"frequency_cm-1": 128, "symmetry": "B3u (∥ a)", "relative_intensity": 4, "raman_active": false, "kinetic_energy": "P 48%, Y 47%"}, {"frequency_cm-1": 131, "symmetry": "B1u (∥ c)", "relative_intensity": 1, "raman_active": false, "kinetic_energy": "Y 52%, P 45%"}, {"frequency_cm-1": 138, "symmetry": "B2u (∥ b)", "relative_intensity": 0, "raman_active": false, "kinetic_energy": "P 90%"}, {"frequency_cm-1": 138, "symmetry": "Au", "relative_intensity": null, "raman_active": false, "kinetic_energy": "P 57%, Y 37%"}, {"frequency_cm-1": 143, "symmetry": "Ag", "relative_intensity": null, "raman_active": true, "kinetic_energy": "Y 86%"}, {"frequency_cm-1": 143, "symmetry": "Au", "relative_intensity": null, "raman_active": false, "kinetic_energy": "Y 57%, P 31%"}, {"frequency_cm-1": 151, "symmetry": "B2g", "relative_intensity": null, "raman_active": true, "kinetic_energy": "Y 94%"}, {"frequency_cm-1": 152, "symmetry": "B3g", "relative_intensity": null, "raman_active": true, "kinetic_energy": "Y 82%, S 16%"}, {"frequency_cm-1": 153, "symmetry": "B2u (∥ b)", "relative_intensity": 0, "raman_active": false, "kinetic_energy": "Y 89%"}, {"frequency_cm-1": 154, "symmetry": "B3u (∥ a)", "relative_intensity": 2, "raman_active": false, "kinetic_energy": "Y 83%, S 15%"}, {"frequency_cm-1": 159, "symmetry": "B1g", "relative_intensity": null, "raman_active": true, "kinetic_energy": "Y 92%"}, {"frequency_cm-1": 159, "symmetry": "B1u (∥ c)", "relative_intensity": 0, "raman_active": false, "kinetic_energy": "Y 93%"}, {"frequency_cm-1": 176, "symmetry": "Ag", "relative_intensity": null, "raman_active": true, "kinetic_energy": "Y 96%"}, {"frequency_cm-1": 222, "symmetry": "B1u (∥ c)", "relative_intensity": 89, "raman_active": false, "kinetic_energy": "Y 38%, S 33%, P 29%"}, {"frequency_cm-1": 224, "symmetry": "Ag", "relative_intensity": null, "raman_active": true, "kinetic_energy": "S 73%, Y 21%"}, {"frequency_cm-1": 224, "symmetry": "Au", "relative_intensity": null, "raman_active": false, "kinetic_energy": "P 87%"}, {"frequency_cm-1": 225, "symmetry": "B3u (∥ a)", "relative_intensity": 63, "raman_active": false, "kinetic_energy": "S 76%, Y 24%"}, {"frequency_cm-1": 227, "symmetry": "B2u (∥ b)", "relative_intensity": 0, "raman_active": false, "kinetic_energy": "P 97%"}, {"frequency_cm-1": 233, "symmetry": "B1g", "relative_intensity": null, "raman_active": true, "kinetic_energy": "P 97%"}, {"frequency_cm-1": 234, "symmetry": "B3g", "relative_intensity": null, "raman_active": true, "kinetic_energy": "P 99%"}, {"frequency_cm-1": 240, "symmetry": "Ag", "relative_intensity": null, "raman_active": true, "kinetic_energy": "S 94%"}, {"frequency_cm-1": 241, "symmetry": "B3u (∥ a)", "relative_intensity": 0, "raman_active": false, "kinetic_energy": "S 93%"}, {"frequency_cm-1": 242, "symmetry": "B2g", "relative_intensity": null, "raman_active": true, "kinetic_energy": "S 95%"}, {"frequency_cm-1": 242, "symmetry": "B1u (∥ c)", "relative_intensity": 9, "raman_active": false, "kinetic_energy": "S 90%"}, {"frequency_cm-1": 246, "symmetry": "Ag", "relative_intensity": null, "raman_active": true, "kinetic_energy": "P 56%, S 35%"}, {"frequency_cm-1": 250, "symmetry": "B2u (∥ b)", "relative_intensity": 100, "raman_active": false, "kinetic_energy": "S 73%, Y 26%"}, {"frequency_cm-1": 250, "symmetry": "B1g", "relative_intensity": null, "raman_active": true, "kinetic_energy": "S 60%, Y 22%, P 18%"}, {"frequency_cm-1": 250, "symmetry": "B3g", "relative_intensity": null, "raman_active": true, "kinetic_energy": "P 93%"}, {"frequency_cm-1": 251, "symmetry": "B1g", "relative_intensity": null, "raman_active": true, "kinetic_energy": "P 82%"}, {"frequency_cm-1": 252, "symmetry": "B2g", "relative_intensity": null, "raman_active": true, "kinetic_energy": "P 87%"}, {"frequency_cm-1": 253, "symmetry": "B3u (∥ a)", "relative_intensity": 0, "raman_active": false, "kinetic_energy": "S 64%, P 19%, Y 17%"}, {"frequency_cm-1": 258, "symmetry": "B1u (∥ c)", "relative_intensity": 4, "raman_active": false, "kinetic_energy": "S 54%, P 45%"}, {"frequency_cm-1": 261, "symmetry": "Ag", "relative_intensity": null, "raman_active": true, "kinetic_energy": "S 97%"}, {"frequency_cm-1": 261, "symmetry": "B3g", "relative_intensity": null, "raman_active": true, "kinetic_energy": "S 77%, Y 17%"}, {"frequency_cm-1": 263, "symmetry": "B3u (∥ a)", "relative_intensity": 24, "raman_active": false, "kinetic_energy": "S 77%"}, {"frequency_cm-1": 265, "symmetry": "Au", "relative_intensity": null, "raman_active": false, "kinetic_energy": "S 76%"}, {"frequency_cm-1": 270, "symmetry": "B1u (∥ c)", "relative_intensity": 0, "raman_active": false, "kinetic_energy": "S 89%"}, {"frequency_cm-1": 270, "symmetry": "B2g", "relative_intensity": null, "raman_active": true, "kinetic_energy": "S 88%"}, {"frequency_cm-1": 273, "symmetry": "B3u (∥ a)", "relative_intensity": 15, "raman_active": false, "kinetic_energy": "P 41%, S 38%, Y 20%"}, {"frequency_cm-1": 275, "symmetry": "Ag", "relative_intensity": null, "raman_active": true, "kinetic_energy": "S 53%, P 32%, Y 15%"}, {"frequency_cm-1": 287, "symmetry": "B3g", "relative_intensity": null, "raman_active": true, "kinetic_energy": "S 87%"}, {"frequency_cm-1": 288, "symmetry": "Au", "relative_intensity": null, "raman_active": false, "kinetic_energy": "S 86%"}, {"frequency_cm-1": 290, "symmetry": "B2g", "relative_intensity": null, "raman_active": true, "kinetic_energy": "S 69%, Y 29%"}, {"frequency_cm-1": 301, "symmetry": "B1u (∥ c)", "relative_intensity": 0, "raman_active": false, "kinetic_energy": "S 92%"}, {"frequency_cm-1": 303, "symmetry": "B2g", "relative_intensity": null, "raman_active": true, "kinetic_energy": "S 87%"}, {"frequency_cm-1": 307, "symmetry": "B1g", "relative_intensity": null, "raman_active": true, "kinetic_energy": "S 94%"}, {"frequency_cm-1": 308, "symmetry": "B2u (∥ b)", "relative_intensity": 2, "raman_active": false, "kinetic_energy": "S 92%"}, {"frequency_cm-1": 363, "symmetry": "Ag", "relative_intensity": null, "raman_active": true, "kinetic_energy": "P 99%", "motion": "stretches P–P"}, {"frequency_cm-1": 363, "symmetry": "B2g", "relative_intensity": null, "raman_active": true, "kinetic_energy": "P 99%", "motion": "stretches P–P"}, {"frequency_cm-1": 393, "symmetry": "B1u (∥ c)", "relative_intensity": 0, "raman_active": false, "kinetic_energy": "P 100%", "motion": "stretches P–P"}, {"frequency_cm-1": 393, "symmetry": "B3u (∥ a)", "relative_intensity": 0, "raman_active": false, "kinetic_energy": "P 100%", "motion": "stretches P–P"}, {"frequency_cm-1": 399, "symmetry": "B2g", "relative_intensity": null, "raman_active": true, "kinetic_energy": "P 100%", "motion": "stretches P–P"}, {"frequency_cm-1": 399, "symmetry": "Ag", "relative_intensity": null, "raman_active": true, "kinetic_energy": "P 100%", "motion": "stretches P–P"}, {"frequency_cm-1": 420, "symmetry": "B1g", "relative_intensity": null, "raman_active": true, "kinetic_energy": "P 100%", "motion": "stretches P–P"}, {"frequency_cm-1": 420, "symmetry": "B3g", "relative_intensity": null, "raman_active": true, "kinetic_energy": "P 100%", "motion": "stretches P–P"}]}, "ground_state": {"method": "r²SCAN", "program": "dft", "energy_above_hull_meV_per_atom": 0, "magnetic_order": "none"}, "notes_on_the_results": {"notes": ["The second strongest line, at 222 cm⁻¹, is 89% as strong as the strongest, so a small error could make them change places.", "The Born charges, as means over directions and each element's atoms, are 3.65 for Y, −1.09 for P and −2.56 for S. A line's dipole needn't follow from the mean Born charges, since their principal values run from −1.46 to −0.52 for P.", "The remaining notes are on the crystal's structure and ground state.", "At its size, the gap in r²SCAN is typically 20 to 40% too narrow, by our tests, and can be under half the real one."]}, "run_times": {"this_property": ["r²SCAN DFPT Γ-point phonons, permittivity and Born charges with their ground state (24 atoms, 100 k-points, 243-point k-mesh for the density and further k-points of its own for the field's response): 6.1 min on 16 vCPUs (AMD EPYC)."]}}